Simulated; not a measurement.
{"material": "GaN with Zn on 12.5% of the cation sites and Zr on 12.5% of the cation sites, stress-free", "series": ["GaN with 6 X on cation sites and 6 Zr on cation sites, in a cell of 48 formula units, stress-free: the element X changes", "GaN with 6 Zn on cation sites and 6 X on cation sites, in a cell of 48 formula units, stress-free: the element X changes", "GaN with n Zn on cation sites and n Zr on cation sites, in a cell of 48 formula units, stress-free: the number n changes"], "method": "Plane-wave PAW DFT in our DFT code, with static nuclei, in a neutral periodic cell of 48 formula units, Ga36Zn6Zr6N48. Structures were searched with the learned potential PET-MAD, which also proposed the steps, and relaxed on r²SCAN+rVV10's forces at the k-point (¼, ¼, ¼). Values in r²SCAN, PBEsol and LDA are each relaxed again in that functional, on its own lattice, and HSE06's are single points on the r²SCAN+rVV10 structures. Energies, gaps and charges are taken on four k-points that include Γ, after a search for lower electronic states, which also tries spin in the main method, and in the others if the gap is narrow. A gap is between the last filled and the first empty level there, a defect's included. The smooth cutoff is centred at 570 eV, or 510 eV in HSE06. The cell's size and c/a are free, and it keeps its hexagonal or cubic shape. The cations are in one fixed quasi-random arrangement. Coordinations are Hoppe's effective ones, with their weighted bond lengths. The layered structure is the wurtzite's own cell, relaxed with each column's mean buckling held at zero, so it needn't be a minimum. Rock salt and zinc blende have a quasi-random arrangement of their own. Two cells' levels are lined up by the mean electrostatic potential at their N atoms. There is no vibrational, surface or interface energy.", "known_errors": ["The checks against measurements give mean differences, for r²SCAN+rVV10 unless another method is named. Our marks were set beforehand. A value's is in brackets, and changes between compositions or stresses have to be within 50% of their size, with 80% going the right way.", "The lattice constant a, against AlScN and GaScN films: 0.8% off on 13 values (mark 1%); the changes are 31% off; 9 of 9 go the right way. This met our marks.", "The ratio c/a, against AlScN, AlBN, GaScN and ZnMgO films: 0.9% off on 20 values (mark 1.5%); the changes are 33% off; 12 of 12 go the right way. This met our marks.", "The HSE06 gap, against AlScN, AlBN, AlYN and ZnMgO films: 12% off on 13 values (mark 10%); the changes are 39% off; 7 of 8 go the right way. This missed our marks.", "The dopant's share past which rock salt is lower than wurtzite, against where it first appears in films: 33% off on 4 values (mark 25%). This missed our marks. It's 49% against 35 to 40% in AlScN, 37% against 58% in ZnMgO, and 19% against 30% in AlCrN.", "Other dopants weren't checked, nor the effects of vacancies or strain.", "VASP's r²SCAN+rVV10 differs by 1% on 7 energies (of 339 meV per formula unit on average).", "In undoped crystals, on 33 energies (of 350 meV per formula unit on average), the differences from the RPA are 3% for r²SCAN+rVV10, 5% for r²SCAN, 9% for PBEsol, 6% for LDA and 4% for HSE06.", "A doped cell's stress-free phases are searched twice, the second time harder. So a lower form may remain.", "Another quasi-random arrangement of the dopants changed 36 energies between phases by 5% on average, and 27 meV per formula unit at most."], "energy_over_the_wurtzite_phase_meV_per_formula_unit": {"layered hexagonal (held flat)": {"r²SCAN+rVV10": 310.0, "r²SCAN": 316.8, "PBEsol": 291.1, "LDA": 302.1, "HSE06": 309.9, "methods_agree_on_the_sign": "yes"}, "rock salt": {"r²SCAN+rVV10": 592.9, "r²SCAN": 648.0, "PBEsol": 566.0, "LDA": 575.1, "HSE06": 649.2, "methods_agree_on_the_sign": "yes"}, "zinc blende": {"r²SCAN+rVV10": 5.4, "r²SCAN": 5.7, "PBEsol": 2.7, "LDA": 1.4, "HSE06": 11.8, "methods_agree_on_the_sign": "too close to tell"}}, "lowest_of_these": {"r²SCAN+rVV10": "wurtzite", "r²SCAN": "wurtzite", "PBEsol": "wurtzite", "LDA": "wurtzite or zinc blende (within 2 meV)", "HSE06": "wurtzite"}, "changes": {"from": "GaN, stress-free", "the layered hexagonal (held flat) phase's energy over the wurtzite phase's, in meV per formula unit": {"r²SCAN+rVV10": -180.2, "r²SCAN": -178.6, "PBEsol": -177.0, "LDA": -184.9, "HSE06": -179.8, "methods_agree_on_the_sign": "yes"}, "the rock salt phase's energy over the wurtzite phase's, in meV per formula unit": {"r²SCAN+rVV10": -298.4, "r²SCAN": -299.1, "PBEsol": -294.5, "LDA": -305.5, "HSE06": -305.9, "methods_agree_on_the_sign": "yes"}, "the zinc blende phase's energy over the wurtzite phase's, in meV per formula unit": {"r²SCAN+rVV10": -8.3, "r²SCAN": -8.3, "PBEsol": -8.9, "LDA": -9.4, "HSE06": -7.1, "methods_agree_on_the_sign": "yes"}, "the wurtzite phase's gap, in eV": {"r²SCAN+rVV10": -0.66, "r²SCAN": -0.64, "PBEsol": -0.58, "LDA": -0.66, "HSE06": -0.67, "methods_agree_on_the_sign": "yes"}, "the wurtzite phase's last filled and first empty levels, in eV": {"HSE06": [0.46, -0.22]}}, "phases": {"wurtzite": {"search": "PET-MAD relaxed 51 starts, of which 51 kept this phase, and r²SCAN+rVV10 refined 2.", "r²SCAN+rVV10": {"a_A": 3.248, "c_A": 5.197, "c_over_a": 1.6, "mean_u": 0.3821, "least_and_most_buckling_of_a_column_A": [0.43, 0.68], "volume_per_cation_site_A3": 23.75, "by_element": {"Ga": {"coordination": 3.9, "bond_A": 1.951, "bader_charge_e": 1.65}, "Zr": {"coordination": 3.9, "bond_A": 2.061, "bader_charge_e": 2.3}, "Zn": {"coordination": 3.9, "bond_A": 2.031, "bader_charge_e": 1.11}, "N": {"coordination": 3.9, "bond_A": 1.972, "bader_charge_e": -1.67}}}, "r²SCAN": {"a_A": 3.255, "c_A": 5.211}, "PBEsol": {"a_A": 3.251, "c_A": 5.202}, "LDA": {"a_A": 3.221, "c_A": 5.154}, "gap_eV": {"r²SCAN+rVV10": 1.71, "r²SCAN": 1.72, "PBEsol": 1.31, "LDA": 1.47, "HSE06": 2.59}}, "layered hexagonal (held flat)": {"r²SCAN+rVV10": {"a_A": 3.368, "c_A": 4.723, "c_over_a": 1.402, "mean_u": 0.5, "least_and_most_buckling_of_a_column_A": [0.0, 0.0], "volume_per_cation_site_A3": 23.2, "by_element": {"Ga": {"coordination": 3.6, "bond_A": 1.951, "bader_charge_e": 1.69}, "Zr": {"coordination": 4.3, "bond_A": 2.093, "bader_charge_e": 2.32}, "Zn": {"coordination": 3.6, "bond_A": 2.032, "bader_charge_e": 1.13}, "N": {"coordination": 3.6, "bond_A": 1.975, "bader_charge_e": -1.7}}}, "r²SCAN": {"a_A": 3.369, "c_A": 4.764}, "PBEsol": {"a_A": 3.371, "c_A": 4.728}, "LDA": {"a_A": 3.342, "c_A": 4.679}, "gap_eV": {"r²SCAN+rVV10": 1.34, "r²SCAN": 1.37, "PBEsol": 0.94, "LDA": 1.09, "HSE06": 2.23}, "last_filled_and_first_empty_levels'_shifts_from_the_wurtzite_phase_eV": {"HSE06": [0.37, 0.02]}}, "rock salt": {"search": "PET-MAD relaxed 51 starts, of which 51 kept this phase, and r²SCAN+rVV10 refined 2.", "r²SCAN+rVV10": {"a_A": 4.289, "volume_per_cation_site_A3": 19.73, "by_element": {"Ga": {"coordination": 5.8, "bond_A": 2.116, "bader_charge_e": 1.73}, "Zr": {"coordination": 5.9, "bond_A": 2.189, "bader_charge_e": 2.39}, "Zn": {"coordination": 5.8, "bond_A": 2.199, "bader_charge_e": 1.19}, "N": {"coordination": 5.8, "bond_A": 2.135, "bader_charge_e": -1.74}}}, "r²SCAN": {"a_A": 4.299}, "PBEsol": {"a_A": 4.294}, "LDA": {"a_A": 4.256}, "gap_eV": {"r²SCAN+rVV10": 1.53, "r²SCAN": 1.54, "PBEsol": 0.99, "LDA": 1.01, "HSE06": 2.35}, "last_filled_and_first_empty_levels'_shifts_from_the_wurtzite_phase_eV": {"HSE06": [0.02, -0.22]}}, "zinc blende": {"search": "PET-MAD relaxed 51 starts, of which 51 kept this phase, and r²SCAN+rVV10 refined 2.", "r²SCAN+rVV10": {"a_A": 4.563, "volume_per_cation_site_A3": 23.75, "by_element": {"Ga": {"coordination": 4.0, "bond_A": 1.951, "bader_charge_e": 1.64}, "Zr": {"coordination": 4.0, "bond_A": 2.058, "bader_charge_e": 2.28}, "Zn": {"coordination": 4.0, "bond_A": 2.03, "bader_charge_e": 1.09}, "N": {"coordination": 3.9, "bond_A": 1.972, "bader_charge_e": -1.65}}}, "r²SCAN": {"a_A": 4.573}, "PBEsol": {"a_A": 4.566}, "LDA": {"a_A": 4.524}, "gap_eV": {"r²SCAN+rVV10": 1.84, "r²SCAN": 1.84, "PBEsol": 1.43, "LDA": 1.62, "HSE06": 2.71}, "last_filled_and_first_empty_levels'_shifts_from_the_wurtzite_phase_eV": {"HSE06": [-0.23, -0.11]}}}, "r²SCAN+rVV10_structure_of_the_wurtzite_phase": {"cell_A": [[9.745, 0.0, 0.0], [0.0, 11.253, 0.0], [0.0, 0.0, 10.394]], "fractional_positions": {"Ga": "0.9965 0.0046 0.9982; 0.1626 0.2478 0.0000; 0.0025 0.1621 0.2522; 0.1655 0.4093 0.2510; 0.9992 0.9995 0.5018; 0.1648 0.2443 0.5047; 0.0011 0.1675 0.7492; 0.1637 0.4121 0.7525; 0.9997 0.4976 0.9961; 0.0019 0.6719 0.2561; 0.1653 0.9259 0.2556; 0.9977 0.4997 0.5065; 0.1624 0.7585 0.5112; 0.9936 0.6646 0.7450; 0.1679 0.9262 0.7454; 0.3307 0.1653 0.2552; 0.5003 0.4052 0.2539; 0.5023 0.2421 0.5091; 0.3326 0.4946 0.9983; 0.5051 0.7571 0.9899; 0.4995 0.9294 0.2545; 0.5019 0.7596 0.5089; 0.4975 0.9188 0.7510; 0.8343 0.2436 0.9947; 0.6666 0.1584 0.2549; 0.6679 0.9972 0.5018; 0.8342 0.2447 0.5052; 0.6698 0.1621 0.7448; 0.8322 0.4144 0.7519; 0.6652 0.5025 0.9911; 0.8331 0.7545 0.9946; 0.8358 0.9242 0.2517; 0.6714 0.4985 0.5111; 0.8358 0.7538 0.5050; 0.6677 0.6686 0.7493; 0.8345 0.9188 0.7513", "Zr": "0.1604 0.7566 0.9780; 0.5005 0.2445 0.9880; 0.3294 0.6706 0.2363; 0.3338 0.4976 0.5033; 0.8362 0.4114 0.2453; 0.6697 0.6734 0.2487", "Zn": "0.3355 0.0012 0.0001; 0.3340 0.0018 0.5019; 0.3314 0.1624 0.7463; 0.5019 0.4141 0.7484; 0.3363 0.6679 0.7507; 0.6681 0.9937 0.9990", "N": "0.0003 0.0021 0.1881; 0.1627 0.2485 0.1902; 0.9984 0.1652 0.4391; 0.1556 0.4135 0.4382; 0.9977 0.0033 0.6882; 0.1587 0.2527 0.6885; 0.9990 0.1687 0.9384; 0.1644 0.4164 0.9426; 0.0093 0.5068 0.1880; 0.1550 0.7596 0.1844; 0.0002 0.6654 0.4435; 0.1576 0.9148 0.4398; 0.9980 0.4986 0.6927; 0.1582 0.7530 0.7007; 0.9861 0.6580 0.9349; 0.1589 0.9289 0.9341; 0.3313 0.0020 0.1981; 0.5029 0.2442 0.1939; 0.3330 0.1776 0.4396; 0.5138 0.4124 0.4407; 0.3342 0.9931 0.6908; 0.5080 0.2452 0.6927; 0.3220 0.1707 0.9431; 0.5001 0.4242 0.9461; 0.3343 0.4881 0.1967; 0.5015 0.7629 0.1851; 0.3316 0.6766 0.4391; 0.5082 0.9150 0.4383; 0.3246 0.4972 0.6941; 0.5063 0.7507 0.6920; 0.3402 0.6627 0.9645; 0.4995 0.9139 0.9354; 0.6687 0.9987 0.1951; 0.8335 0.2387 0.1869; 0.6698 0.1646 0.4419; 0.8344 0.4149 0.4437; 0.6696 0.9971 0.6882; 0.8350 0.2506 0.6907; 0.6786 0.1627 0.9316; 0.8321 0.4141 0.9466; 0.6588 0.4977 0.1863; 0.8445 0.7564 0.1869; 0.6686 0.6652 0.4460; 0.8349 0.9155 0.4395; 0.6749 0.5041 0.6945; 0.8330 0.7520 0.6903; 0.6694 0.6681 0.9435; 0.8424 0.9136 0.9371"}}, "run_times": ["one phase's search with PET-MAD, and its r²SCAN+rVV10 relaxations in our DFT code (96 atoms): 158 s on 4 vCPUs (AMD EPYC).", "one phase's search with PET-MAD, and its r²SCAN+rVV10 relaxations in our DFT code, 5 runs (96 atoms): 125 to 235 s each on 8 vCPUs (AMD EPYC).", "one route's r²SCAN+rVV10 relaxations and elastic bands in our DFT code, with starts and steps from PET-MAD (96 atoms): 915 s on 8 vCPUs (AMD EPYC).", "r²SCAN+rVV10 single points in our DFT code, with a search for lower electronic states and Bader charges (96 atoms): 471 s on 16 vCPUs (AMD EPYC).", "the phases, bands and saddle relaxed again in r²SCAN, in our DFT code, with steps from PET-MAD (96 atoms): 591 s on 8 vCPUs (AMD EPYC).", "r²SCAN single points in our DFT code, with a search for lower electronic states (96 atoms): 512 s on 16 vCPUs (Intel Xeon).", "the phases, bands and saddle relaxed again in PBEsol, in our DFT code, with steps from PET-MAD (96 atoms): 444 s on 8 vCPUs (AMD EPYC).", "PBEsol single points in our DFT code, with a search for lower electronic states (96 atoms): 56 s on 16 vCPUs (AMD EPYC).", "the phases, bands and saddle relaxed again in LDA, in our DFT code, with steps from PET-MAD (96 atoms): 456 s on 8 vCPUs (AMD EPYC).", "LDA single points in our DFT code, with a search for lower electronic states (96 atoms): 62 s on 16 vCPUs (AMD EPYC).", "HSE06 single points in our DFT code, with a search for lower electronic states (96 atoms): 52 s on one H200."]}